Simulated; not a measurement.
{"formula": "TaCoSn", "space_group": "F-43m", "property": "quasiparticle band gap", "method": {"name": "G₀W₀ from r²SCAN with the DFT code's correction for the incomplete basis, without phonons or spin–orbit coupling, but for the values that name the coupling", "program": "The DFT code, with the basis correction from", "known_error": "In our tests on 9 compounds of Fe, Co or Ni, G₀W₀ from r²SCAN with the basis correction and the self-energy's diagonal alone missed 9 measured band gaps by 0.3 eV on average (by 35% in the median) and by 0.4 at worst, and was too wide in 8 and too narrow in 1. Spin–orbit coupling was included in 7 of those tests."}, "notes": ["If the gap lies between d levels of Co, it is among the least sure in GW, and can change by over 0.5 eV with the functional that GW starts from.", "For the gap with spin–orbit coupling, each band edge is moved as the coupling moves it in r²SCAN.", "Coordinates of k are in the reciprocal axes of the conventional cell."], "values": {"band_gap_eV": 1.21, "gap_type": "indirect", "valence_top_at": "L", "conduction_bottom_at": "X", "least_direct_gap_eV": 1.81, "least_direct_gap_at": "near k = (1, 0.25, 0)", "numerical_error_eV": 0.27, "quasiparticle_weight_at_valence_top": 0.7, "quasiparticle_weight_at_conduction_bottom": null, "gap_between_the_same_states_in_r²SCAN_eV": null, "gap_between_the_same_states_with_bare_exchange_eV": null, "band_gap_with_spin_orbit_eV": 1.19, "least_direct_gap_with_spin_orbit_eV": 1.71}, "structure": {"cell": {"a": 5.919}, "sites": [["Ta", "4a", 0, 0, 0], ["Co", "4c", 0.25, 0.25, 0.25], ["Sn", "4b", 0.5, 0.5, 0.5]], "relaxed_in": "r²SCAN", "starting_structure": "a calculated one from the Materials Cloud three-dimensional crystals database, as copied in the data set Massive Atomic Diversity"}, "ground_state": {"method": "r²SCAN", "program": "dft", "energy_above_hull_meV_per_atom": 0, "band_gap_eV": 1.21, "band_gap_with_spin_orbit_eV": 1.19, "magnetic_order": "none"}, "notes_on_the_results": {"notes": ["On 343 k-points, with the screening and the empty bands cut off at 100 eV, G₀W₀'s gap is an unconverged 1.24 eV at the final edges' k-points. Extrapolating the mesh, from 128 and 343 points, changes that by 0.00 eV. The DFT code's own correction for the incomplete basis, taken from two further runs on that finer mesh, one without it and one with it and with the program's own choice of bands and screening cutoff, changes it by −0.03 eV. An edge lies between the mesh's points, where the correction is interpolated. The numerical error is about ±0.27 eV, mostly from the basis. The basis's share of that error isn't measured for this crystal, but is taken as 40% of the correction, and at least 0.25 eV.", "The correction brings another state to the conduction bottom, at a k-point that only the coarser mesh has, so its change is estimated from like states. Its weight Z and the gaps between the same states aren't given.", "The compact d levels of Co converge very slowly with the basis in GW, so where they form a band edge, the gap rests on the DFT code's correction for that basis, and may be off by a few tenths of an eV. Its accuracy isn't established for Co, where the error may be larger.", "As is usual, this G₀W₀ takes only the self-energy's diagonal, and linearises the quasiparticle equation. The weights Z are from the runs without the basis correction.", "The DFT code gives the quasiparticle levels and their correction for the basis, and our own scripts extrapolate them in k-points and interpolate them onto a denser mesh of k-points."]}, "run_times": {"this_property": ["G₀W₀@r²SCAN quasiparticle energies with their ground state, 2 runs (3 atoms, 140 bands, 100 eV screening cutoff): 9 s (128 k-points) and 21 s (7×7×7 k-mesh) on 4 vCPUs (AMD EPYC).", "r²SCAN single point with band energies, 2 runs (3 atoms, 6×6×6 k-mesh): 4 s (bands at 1 k-point) and 5 s (bands at 19 k-points) on 4 vCPUs (AMD EPYC).", "G₀W₀@r²SCAN quasiparticle energies without the basis correction, with their ground state (3 atoms, 7×7×7 k-mesh, 140 bands, 100 eV screening cutoff): 21 s on 4 vCPUs (Intel Xeon).", "G₀W₀@r²SCAN quasiparticle energies with the basis correction, with their ground state (3 atoms, 7×7×7 k-mesh, 106 bands, 100 eV screening cutoff): 41 s on 4 vCPUs (Intel Xeon).", "r²SCAN+SOC single point with band energies (3 atoms, 6×6×6 k-mesh, with a search for the band edges over many further k-points): 8 s on 4 vCPUs (AMD EPYC).", "Together these used 7.3 vCPU-minutes."]}}